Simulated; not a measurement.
{"material": "amorphous SiO₂/largely crystalline HfO₂ with an oxide layer of 75% Ba and 25% Lu", "family": "dipole layers between amorphous silica and largely crystalline hafnia", "design": {"dopant": "Ba", "codopant": "Lu", "share": 25}, "added_cations_1e14_per_cm2": {"Ba": 5.44, "Lu": 1.81}, "method": "Learned potentials made this structure. NEP89 quenched the two films, and PET-MAD relaxed them, and then, with every mass set to 25 u, melted the middle of the stack at 5000 K, held it at 3200 K for 4.5 ps, cooled it to 1400 K in 9 ps and then to 100 K, and relaxed it. r²SCAN at 500 eV (PAW, Γ point, dipole correction) then relaxed it for up to 12 steps, towards 0.12 eV/Å. Atoms tagged 0 stayed where the potentials put them, and those tagged 2 moved as one body. The undoped stacks' and crystalline oxides' values were calculated beforehand in the DFT code, with the same PAW files. A threshold shift is the vacuum step of a blank, which is the same stack with a layer of HfO₂, less this stack's.", "check_against_measurements": "This method missed its check: for six elements, differences between mean shifts were 0.32 V off, where 0.25 was allowed and predicting no change gives 0.44. That supports a large change's direction, and not its size. The other quantities are unchecked. No measured shift was compared for Ba. No measured shift was compared for Lu.", "limits": "There is no silicon channel, gate metal or fixed charge, and the layer was put at the interface by hand. The potentials have no explicit long-range electrostatics. PET-MAD's energies favour large dipoles more than r²SCAN's do, so it probably exaggerates differences between layers. The slab's free faces can set its gap. The melt's height is fixed by an assumed volume for each oxide, which the added thickness mostly repeats.", "note": "This is one small glass. Its step scatters from glass to glass by 0.6 to 1.2 V, depending on the layer, so only the mean of many is a prediction. A state's shares are as the DFT code divides it among the atoms, and another division would give other shares.", "zero_of_the_shifts": "The blank only adds HfO₂ to HfO₂, which should shift nothing, yet its vacuum step lies 0.26 ± 0.05 V from that of the stack with no layer, for an unknown cause. So the zero of these shifts is unsure by about that much, and those from the blank were mostly more negative than the measured ones.", "threshold_shift_of_all_cells_V": {"mean": -1.091, "standard_error": 0.083, "cells": 128, "mean_from_the_stack_with_no_layer": -0.827}, "r2SCAN": {"vacuum_step_hafnia_less_silica_eV": -0.147, "slab_gap_eV": 4.1, "highest_filled_state_shares": {"Si": 0.0, "O": 0.95, "Hf": 0.05, "Ba": 0.0, "Lu": 0.0}, "lowest_empty_state_shares": {"Si": 0.12, "O": 0.58, "Hf": 0.23, "Ba": 0.07, "Lu": 0.0}, "threshold_shift_V": -1.718, "largest_force_left_eV_per_angstrom": 0.072, "dopants": {"Ba": {"effective_coordination_number": 6.16, "oxygen_bond_angstrom": 2.778, "share_of_its_oxygens_on_Si": 0.64, "share_of_its_oxygens_on_Hf": 0.55}, "Lu": {"effective_coordination_number": 5.28, "oxygen_bond_angstrom": 2.193, "share_of_its_oxygens_on_Si": 0.09, "share_of_its_oxygens_on_Hf": 0.91}}, "Si_O_Si_bridges": 42, "oxygens_on_one_Si": 13, "O_O_bonds": 0}, "structure_from_the_learned_potentials": {"cell_angstrom": [10.5, 10.5, 30.0], "elements": "Si O O O O Si O Si O O O O O O O O Si O O O O Si Si O Si Si Si Si O O O O O O O O O Si O O O Si Si O O O Si O Si Si Si Si O O Si O O O O O O O Si Si O O Si Si O Si O O O O O O O Hf O O O O O O Hf Hf Hf Hf Hf Hf Hf O O Hf Hf Hf Hf Hf Hf Hf Hf Hf Hf O O O O O Hf O O O Hf O O Hf O O O O O O O O O O O O O Hf O O Hf O O O O O Hf O O O O O O O Ba Lu Ba O O Ba O Ba Lu O O O Ba O Ba", "tags": "00000110011001011111111110001000100000011011111001110100100101001111111022111212111212111222212111111221221221112122111222122212221122221112211211111111111111111", "positions_angstrom": [[9.438, 1.567, 7.57], [3.667, 6.087, 7.73], [10.252, 8.343, 5.95], [7.912, 2.169, 7.723], [0.241, 3.894, 8.852], [7.883, 9.498, 11.429], [2.681, 8.238, 14.736], [0.986, 3.529, 7.478], [6.335, 0.138, 7.485], [6.148, 4.501, 11.013], [6.464, 10.146, 10.858], [3.45, 8.221, 9.253], [4.907, 9.695, 5.593], [0.651, 0.926, 11.606], [9.073, 8.654, 8.449], [9.83, 4.078, 13.788], [2.185, 5.368, 11.879], [7.342, 2.163, 11.222], [8.261, 7.96, 10.855], [1.749, 10.269, 16.082], [2.314, 6.788, 12.656], [5.146, 5.816, 11.094], [8.364, 3.998, 14.425], [2.094, 4.178, 12.948], [10.099, 4.93, 9.941], [6.342, 1.71, 7.84], [2.511, 9.424, 8.663], [1.383, 8.343, 6.153], [8.799, 0.303, 16.457], [2.467, 2.821, 7.601], [5.47, 8.047, 7.533], [5.261, 2.635, 7.024], [7.387, 3.895, 13.108], [9.355, 0.16, 6.79], [1.267, 4.969, 6.804], [10.402, 2.577, 6.714], [9.43, 6.233, 9.19], [3.481, 10.419, 6.005], [10.253, 1.352, 8.964], [1.783, 10.452, 9.673], [5.406, 6.503, 9.647], [2.72, 5.62, 6.483], [1.342, 9.143, 15.064], [8.895, 4.282, 10.838], [5.68, 1.766, 9.333], [5.344, 6.759, 12.331], [0.619, 0.785, 13.248], [7.583, 8.795, 6.205], [6.082, 9.27, 6.67], [6.056, 1.241, 10.838], [2.533, 6.678, 14.292], [9.454, 7.824, 9.734], [2.229, 6.995, 5.72], [0.185, 8.743, 10.318], [9.071, 9.065, 6.861], [2.196, 9.582, 5.435], [9.67, 1.024, 13.961], [1.453, 8.596, 7.759], [3.56, 4.339, 5.817], [7.648, 9.25, 12.988], [3.37, 10.364, 7.645], [9.004, 10.479, 10.802], [4.518, 7.212, 8.542], [3.714, 2.834, 6.504], [8.188, 2.644, 15.364], [0.863, 5.369, 10.891], [9.389, 1.484, 15.511], [7.501, 3.74, 11.489], [4.779, 1.446, 11.779], [0.082, 0.05, 10.238], [0.966, 9.713, 13.562], [3.457, 1.497, 5.574], [0.339, 9.907, 22.539], [3.843, 2.133, 22.747], [2.773, 3.531, 15.841], [6.985, 9.184, 18.436], [5.334, 0.878, 19.835], [7.342, 0.661, 24.128], [2.2, 3.261, 20.952], [7.338, 9.907, 22.54], [2.312, 6.73, 17.321], [3.735, 8.918, 18.814], [0.308, 6.265, 18.973], [5.59, 7.068, 24.558], [7.246, 4.596, 20.249], [3.841, 0.659, 24.126], [2.341, 7.328, 19.301], [5.557, 7.762, 19.045], [0.275, 6.603, 16.95], [2.09, 8.498, 23.023], [9.09, 3.251, 23.043], [9.088, 4.625, 24.512], [2.091, 1.811, 24.563], [8.929, 9.239, 17.76], [5.59, 8.498, 23.023], [0.229, 9.754, 20.313], [0.982, 3.9, 14.921], [3.475, 0.272, 19.502], [3.574, 4.559, 20.448], [2.793, 1.444, 15.926], [3.923, 5.243, 16.848], [7.339, 5.918, 24.138], [3.839, 5.918, 24.137], [5.78, 8.593, 20.878], [9.089, 7.067, 24.558], [5.588, 9.872, 24.49], [3.295, 4.254, 18.49], [2.088, 4.625, 24.512], [5.591, 3.25, 23.044], [3.392, 1.297, 17.837], [1.148, 6.034, 14.856], [0.303, 8.836, 18.485], [0.34, 5.917, 24.136], [0.234, 2.195, 16.081], [3.838, 4.658, 22.558], [0.341, 0.661, 24.126], [1.85, 8.583, 20.836], [5.344, 6.695, 17.254], [6.976, 6.307, 19.396], [0.339, 4.659, 22.557], [5.59, 4.626, 24.512], [7.34, 4.66, 22.557], [1.918, 5.928, 20.785], [0.34, 2.136, 22.748], [9.093, 9.87, 24.491], [2.089, 7.067, 24.557], [0.09, 8.292, 15.616], [3.84, 7.381, 22.741], [0.339, 7.381, 22.74], [9.09, 8.497, 23.023], [0.058, 4.691, 16.619], [9.22, 4.466, 20.706], [2.092, 3.25, 23.043], [9.091, 1.81, 24.565], [7.34, 7.381, 22.74], [7.342, 2.136, 22.749], [8.991, 0.028, 19.518], [5.498, 3.757, 20.84], [10.404, 6.135, 20.902], [5.593, 1.81, 24.565], [2.091, 9.872, 24.492], [8.77, 7.283, 17.17], [9.425, 8.047, 20.934], [3.835, 9.906, 22.538], [4.487, 1.129, 15.114], [3.587, 5.118, 11.024], [4.738, 3.498, 13.835], [7.18, 5.523, 17.161], [0.684, 3.068, 18.805], [7.494, 3.799, 18.486], [7.962, 5.361, 15.153], [6.121, 1.854, 17.38], [3.791, 5.863, 14.819], [2.74, 2.292, 10.502], [6.985, 10.251, 20.398], [5.537, 4.174, 16.395], [1.705, 1.777, 13.938], [4.118, 6.495, 19.76], [4.99, 9.172, 13.257], [1.535, 0.692, 19.915], [9.12, 7.245, 13.639]]}, "structure_after_r2SCAN": {"cell_angstrom": [10.5, 10.5, 30.0], "elements": "Si O O O O Si O Si O O O O O O O O Si O O O O Si Si O Si Si Si Si O O O O O O O O O Si O O O Si Si O O O Si O Si Si Si Si O O Si O O O O O O O Si Si O O Si Si O Si O O O O O O O Hf O O O O O O Hf Hf Hf Hf Hf Hf Hf O O Hf Hf Hf Hf Hf Hf Hf Hf Hf Hf O O O O O Hf O O O Hf O O Hf O O O O O O O O O O O O O Hf O O Hf O O O O O Hf O O O O O O O Ba Lu Ba O O Ba O Ba Lu O O O Ba O Ba", "tags": "00000110011001011111111110001000100000011011111001110100100101001111111022111212111212111222212111111221221221112122111222122212221122221112211211111111111111111", "positions_angstrom": [[9.438, 1.567, 7.57], [3.667, 6.087, 7.73], [10.252, 8.343, 5.95], [7.912, 2.169, 7.723], [0.241, 3.894, 8.852], [7.929, 9.513, 11.419], [2.889, 8.198, 14.649], [0.986, 3.529, 7.478], [6.335, 0.138, 7.485], [6.237, 4.527, 11.035], [6.531, 10.148, 10.789], [3.45, 8.221, 9.253], [4.907, 9.695, 5.593], [0.721, 0.938, 11.569], [9.073, 8.654, 8.449], [10.024, 3.907, 13.686], [2.288, 5.386, 11.782], [7.4, 2.164, 11.108], [8.302, 7.975, 10.866], [1.986, 10.246, 15.981], [2.44, 6.79, 12.562], [5.23, 5.847, 11.062], [8.567, 3.908, 14.338], [2.225, 4.166, 12.82], [10.144, 4.952, 9.933], [6.342, 1.71, 7.84], [2.511, 9.424, 8.663], [1.383, 8.343, 6.153], [9.021, 0.25, 16.389], [2.467, 2.821, 7.601], [5.47, 8.047, 7.533], [5.261, 2.635, 7.024], [7.525, 3.77, 13.079], [9.355, 0.16, 6.79], [1.267, 4.969, 6.804], [10.402, 2.577, 6.714], [9.43, 6.233, 9.19], [3.481, 10.419, 6.005], [10.253, 1.352, 8.964], [1.8, 10.471, 9.65], [5.467, 6.505, 9.596], [2.72, 5.62, 6.483], [1.569, 9.125, 14.966], [8.972, 4.283, 10.837], [5.657, 1.759, 9.316], [5.406, 6.818, 12.274], [0.802, 0.769, 13.198], [7.583, 8.795, 6.205], [6.082, 9.27, 6.67], [6.108, 1.234, 10.797], [2.711, 6.648, 14.185], [9.477, 7.827, 9.732], [2.229, 6.995, 5.72], [0.224, 8.743, 10.28], [9.071, 9.065, 6.861], [2.196, 9.582, 5.435], [9.861, 0.936, 13.93], [1.453, 8.596, 7.759], [3.56, 4.339, 5.817], [7.678, 9.317, 12.98], [3.37, 10.364, 7.645], [9.062, 10.485, 10.816], [4.518, 7.212, 8.542], [3.714, 2.834, 6.504], [8.401, 2.59, 15.326], [0.94, 5.406, 10.825], [9.61, 1.442, 15.465], [7.581, 3.723, 11.458], [4.86, 1.409, 11.78], [0.121, 0.059, 10.227], [1.216, 9.705, 13.464], [3.457, 1.497, 5.574], [0.629, 9.958, 22.386], [4.133, 2.184, 22.594], [2.969, 3.492, 15.75], [7.276, 9.159, 18.3], [5.604, 0.861, 19.721], [7.632, 0.712, 23.975], [2.469, 3.33, 20.808], [7.628, 9.957, 22.388], [2.551, 6.697, 17.178], [4.035, 8.913, 18.636], [0.547, 6.201, 18.831], [5.88, 7.118, 24.406], [7.532, 4.575, 20.117], [4.131, 0.71, 23.973], [2.596, 7.378, 19.137], [5.838, 7.748, 18.903], [0.51, 6.539, 16.826], [2.38, 8.549, 22.87], [9.381, 3.302, 22.89], [9.379, 4.676, 24.359], [2.382, 1.862, 24.41], [9.218, 9.187, 17.659], [5.881, 8.548, 22.87], [0.527, 9.782, 20.182], [1.185, 3.857, 14.808], [3.751, 0.208, 19.457], [3.858, 4.604, 20.305], [3.017, 1.422, 15.905], [4.169, 5.24, 16.74], [7.63, 5.968, 23.985], [4.13, 5.969, 23.984], [6.055, 8.596, 20.725], [9.38, 7.117, 24.405], [5.879, 9.923, 24.337], [3.554, 4.234, 18.36], [2.378, 4.676, 24.359], [5.882, 3.3, 22.891], [3.671, 1.231, 17.77], [1.322, 6.003, 14.745], [0.608, 8.788, 18.379], [0.63, 5.968, 23.983], [0.471, 2.138, 16.005], [4.128, 4.708, 22.405], [0.631, 0.712, 23.973], [2.216, 8.689, 20.672], [5.62, 6.658, 17.121], [7.25, 6.277, 19.255], [0.629, 4.71, 22.404], [5.88, 4.676, 24.359], [7.631, 4.71, 22.404], [2.194, 6.011, 20.645], [0.631, 2.187, 22.595], [9.383, 9.921, 24.338], [2.379, 7.118, 24.404], [0.313, 8.294, 15.53], [4.131, 7.432, 22.588], [0.629, 7.431, 22.587], [9.381, 8.547, 22.87], [0.241, 4.639, 16.492], [9.508, 4.426, 20.582], [2.382, 3.3, 22.89], [9.381, 1.86, 24.412], [7.63, 7.431, 22.587], [7.632, 2.186, 22.596], [9.294, 0.025, 19.377], [5.77, 3.786, 20.693], [10.68, 6.128, 20.766], [5.883, 1.861, 24.412], [2.382, 9.923, 24.339], [9.011, 7.242, 17.006], [9.73, 8.056, 20.772], [4.126, 9.957, 22.385], [4.673, 1.085, 15.018], [3.681, 5.134, 10.922], [4.893, 3.471, 13.768], [7.428, 5.46, 17.04], [0.928, 3.08, 18.718], [7.756, 3.753, 18.365], [8.196, 5.304, 15.023], [6.355, 1.801, 17.267], [3.951, 5.802, 14.704], [2.79, 2.306, 10.56], [7.277, 10.247, 20.25], [5.765, 4.14, 16.265], [1.906, 1.771, 13.83], [4.369, 6.506, 19.569], [5.04, 9.372, 13.224], [1.802, 0.731, 19.769], [9.147, 7.35, 13.718]]}, "run_times": ["melt and quench of 2 cells with the learned potential PET-MAD, 64 runs (161 atoms): 1,954 to 5,116 s each on 4 vCPUs (AMD EPYC, Intel Xeon).", "r²SCAN relaxation, 128 runs (161 atoms): 110 to 1,022 s each on 16 vCPUs (AMD EPYC, Intel Xeon).", "HSE06 single point, 4 runs (161 atoms): 421 to 685 s each on 16 vCPUs (AMD EPYC, Intel Xeon)."]}